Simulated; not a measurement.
{"formula": "Ba2LaBiO6", "space_group": "C2/m", "property": "spin–orbit splittings at the band edges", "method": {"name": "r²SCAN with spin–orbit coupling", "program": "dft", "known_error": "In our tests on 11 semiconductors with no atom heavier than tellurium, r²SCAN's split-off energies were typically 5% under the measured ones (in Carrier and Wei, arXiv:cond-mat/0403409), while its gaps are usually too narrow, and its spin splittings have had only one test against measurement (Sakano et al., arXiv:1205.3005)."}, "notes": ["The bands, and so the gap, were made self-consistent with spin–orbit coupling, with no atom moved.", "The crystal has an inversion, which with time reversal keeps every level twofold, so no band's spins are split.", "Coordinates of k are in the reciprocal axes of the conventional cell.", "The remaining notes are on the crystal's structure and ground state.", "The gap in r²SCAN is typically 20 to 30% too narrow, by our tests."], "structure": {"cell": {"a": 10.717, "b": 6.204, "c": 6.27, "beta": 125.12}, "sites": [["Ba", "4i", 0.2475, 0, 0.7392], ["La", "2a", 0, 0, 0], ["Bi", "2d", 0, 0.5, 0.5], ["O", "4i", 0.2659, 0, 0.189], ["O", "8j", 0.0427, 0.2614, 0.3097]], "relaxed_in": "r²SCAN", "starting_structure": "a calculated one from the Materials Project"}, "values": {"r²SCAN_gap_without_the_coupling_eV": 2.63, "r²SCAN_gap_with_the_coupling_eV": 2.6, "valence_top_at": "zone-boundary point k = (0.5, 0.5, 0)", "conduction_bottom_at": "zone-boundary point k = (1, 0, 0)", "valence_spin_splitting_meV": 0, "valence_spin_splitting_coefficient_α_eV_Å": 0, "conduction_spin_splitting_meV": 0, "conduction_spin_splitting_coefficient_α_eV_Å": 0}, "measured": ["Measured: band gap 1.6 eV (optical absorption).", "Measured: optical gap 1.77 eV (monoclinic double perovskite, powder, diffuse reflectance)."], "ground_state": {"method": "r²SCAN", "program": "dft", "energy_above_hull_meV_per_atom": 0, "magnetic_order": "none"}, "notes_on_the_results": {"notes": ["Without the coupling, neither edge is a threefold level that lies clear of the other bands, so no split-off energy is given."]}, "run_times": {"this_property": ["r²SCAN+SOC single point with band energies (10 atoms, 60 k-points, with a search for the band edges): 63 s on 16 vCPUs (AMD EPYC)."]}}